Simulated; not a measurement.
{"formula": "Hf3Cu4Si4", "space_group": "Immm", "property": "relaxed structure and formation energy", "method": {"name": "r²SCAN", "program": "dft", "known_error": "On alloys and other crystals with few anions or none in our tests, it missed measured formation enthalpies by 0.05 eV per atom and volumes by 1.5% on average. Its competing phases and elements may have used one too. Put on one zero, their energies agreed within 0.13 meV per atom in nine of ten, but about one magnetic run in fifty ended in another state."}, "notes": ["A learned potential took the relaxation's first steps, and DFT finished it. No distortion of lower symmetry was looked for, except any that an order of spins or orbitals brings, so the crystal may be unstable against one.", "The values with spin–orbit coupling rest on a further run, with no atom moved. All the others leave it out.", "The hull is built from a list of measured and predicted phases of these elements, in the same method. Most of those were relaxed by a learned potential and then loosely by DFT, which in a few left the potential's cell as it was.", "In our tests the cohesive energies of 22 transition metals missed by 0.4 eV per atom on average, and a compound carries its elements' errors in proportion.", "The states at the Fermi level are averaged over about 0.1 eV.", "A label such as Hf1 counts that element's sites, in the structure's order.", "The formation energy is relative to hcp Hf, fcc Cu and diamond Si.", "Our list of phases has no other structure of this formula, so none was compared."], "structure": {"cell": {"a": 3.896, "b": 6.33, "c": 12.944}, "sites": [["Hf", "2a", 0, 0, 0], ["Hf", "4j", 0.5, 0, 0.3758], ["Cu", "8l", 0, 0.3069, 0.3297], ["Si", "4h", 0, 0.1919, 0.5], ["Si", "4i", 0, 0, 0.2155]], "relaxed_in": "r²SCAN", "before_relaxation": {"source": "a calculated one from the Materials Project", "space_group": "Immm", "cell": {"a": 3.89, "b": 6.322, "c": 12.933}, "sites": [["Hf", "2a", 0, 0, 0], ["Hf", "4j", 0.5, 0, 0.3755], ["Cu", "8l", 0, 0.3067, 0.3297], ["Si", "4h", 0, 0.192, 0.5], ["Si", "4i", 0, 0, 0.2157]]}}, "values": {"formation_energy_eV_per_atom": -0.536, "energy_above_hull_meV_per_atom": 2, "cohesive_energy_eV_per_atom": 5.38, "band_gap_eV": 0.0, "states_at_fermi_level_per_eV_per_atom": 0.4, "unenhanced_sommerfeld_coefficient_mJ_per_K2_per_mol_of_atoms": 0.94, "density_g_per_cm3": 9.38, "volume_Å3_per_atom": 14.51, "magnetic_order": "none", "formation_energy_with_spin_orbit_eV_per_atom": -0.535, "band_gap_with_spin_orbit_eV": 0.0, "states_at_fermi_level_with_spin_orbit_per_eV_per_atom": 0.4, "dimensions_of_bonding": 3, "is_polar": false, "nearest_neighbours_Å": {"Cu–Si": 2.32, "Hf–Si": 2.76}, "neighbours": {"Hf1": "6 Si (4 at 2.76 and 2 at 2.79 Å), 8 Cu at 3.19 Å and 4 Hf at 3.55 Å", "Hf2": "6 Si (4 at 2.80 and 2 at 2.85 Å), 6 Cu (4 at 2.82 and 2 at 2.93 Å) and 3 Hf (1 at 3.21 and 2 at 3.55 Å) [2 more Si at 3.38 Å]", "Cu": "4 Si (1 at 2.32, 2 at 2.37 and 1 at 2.44 Å), 3 Cu (1 at 2.44 and 2 at 2.93 Å) and 5 Hf (2 at 2.82, 1 at 2.93 and 2 at 3.19 Å)", "Si1": "2 Cu at 2.32 Å, 1 Si at 2.43 Å and 6 Hf (2 at 2.76 and 4 at 2.80 Å)", "Si2": "6 Cu (4 at 2.37 and 2 at 2.44 Å) and 3 Hf (1 at 2.79 and 2 at 2.85 Å)"}, "lowest_mixture_of_other_formulas": [{"formula": "HfCuSi", "space_group": "Pnma", "share_of_atoms": 0.545, "formation_energy_eV_per_atom": -0.64, "structure_is_from": "the Materials Project"}, {"formula": "Hf3Cu4Si6", "space_group": "I4/mmm", "share_of_atoms": 0.295, "formation_energy_eV_per_atom": -0.461, "structure_is_by_analogy": true}, {"formula": "HfCu4Si2", "space_group": "P4_2/mnm", "share_of_atoms": 0.159, "formation_energy_eV_per_atom": -0.333, "structure_is_from": "Alexandria"}], "energy_above_that_mixture_meV_per_atom": 2}, "notes_on_the_results": {"notes": ["The relaxed crystal is itself among the listed phases, one from the Materials Project, and the Materials Project or the COD lists a sample in its space group.", "No lower state came from starting with parallel or opposed spins."]}, "run_times": {"relaxation_and_ground_state": ["r²SCAN single point, 9 runs (11 atoms): from 11 s (192 k-points, light settings) to 31 s (192 k-points, spin-polarised, light settings) on 4 vCPUs (AMD EPYC), summing to 2.7 min.", "r²SCAN single point, 5 runs: from 10 s (11 atoms, 648 k-points) to 29 s (22 atoms, 120 k-points, spin-polarised, light settings) on 16 vCPUs (AMD EPYC), summing to 1.7 min.", "r²SCAN relaxation, 2 runs (11 atoms): 10 s (240 k-points, 5 steps) and 17 s (648 k-points, 4 steps) on 16 vCPUs.", "r²SCAN single point with band energies (11 atoms, 320 k-points, bands at 233 k-points): 14 s on 16 vCPUs (AMD EPYC).", "r²SCAN single point with density of states (11 atoms, 135 k-points, 1,080-point k-mesh for the density of states): 10 s on 16 vCPUs (AMD EPYC).", "r²SCAN+SOC single point with density of states (11 atoms, 135 k-points, 1,080-point k-mesh for the density of states): 37 s on 16 vCPUs (AMD EPYC).", "Together these used 62 vCPU-minutes."]}}